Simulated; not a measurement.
{"property": "migration barrier of a dopant or an impurity", "host": "C", "host_structure": "diamond-cubic", "guest": "V", "defect": "interstitial V", "charge": 1, "unpaired_electrons": 0, "choice_of_charge": "A rough first look in r²SCAN tried the charges +4, +3, +2, +1 and 0, and set aside +4, for which it had no lowest form that held its carriers. This one was taken as the lowest of the rest over part of the gap. It needn't be the stable one at a given Fermi level.", "definition": "The highest point of the lowest path that was found on which the guest can travel without end in at least one direction, counted from the defect's lowest form (a form is a relaxed local minimum), at a fixed charge and spin. As for diffusion in equilibrium, the path needn't pass through that form, though a guest that starts there has to get out of it first. The guest may take a host atom's site while that atom stays beside it (within 3.3 Å for the lowest form, unless the path has a lower one, and about 4.7 Å on the way, or 0.3 Å more in the larger cell). It leaves out the energy to form the defect, and any trapping at others.", "method": "Plane-wave PAW DFT in our DFT code, on the host's r²SCAN lattice, with the supercell fixed and all atoms free. Forms were relaxed from many starts and joined by climbing-image elastic bands, in r²SCAN at 420 eV, in 128 sites with one mean-value k-point. The search then went on from its low forms and hops in 432 sites with the Γ point. In all it took 105 relaxations and 98 bands in r²SCAN. r²SCAN's barrier is from single points on the deciding structures, at 520 eV with one mean-value k-point. HSE06's adds to each of those the change from r²SCAN to HSE06 in the 128-site cell, where both relaxed the forms and the bands. HSE06 had no search of its own. The barrier has no spin polarisation. Single points at 420 eV, with the searches' k-points, then tested the lowest form and the highest saddle against r²SCAN's triplet and, if that lay under 2.5 eV above, against a start with opposite spins. Warnings about magnetism can come from those. A charged cell has a uniform background, and no correction, which would nearly cancel in a barrier. There is no zero-point, thermal, spin–orbit or added dispersion term.", "known_errors": "Against measured barriers of interstitials, r²SCAN missed 13 in covalent semiconductors, mostly silicon, by 0.11 eV on average (at worst 0.75 too low); 5 of H, Li and He in TiO₂, SnO₂ and In₂O₃ by 0.42 eV on average (at worst 1.15 too low); and 10 loosely measured ones, most in nitrides, by 0.43 eV on average (at worst 1.15 too low). HSE06 did about as well. None was of a halogen or in HfO₂, ZrO₂ or Al₂O₃, and a measured barrier can include trapping or be along a harder direction. The search can miss a lower form or path. A second one, with other random starts and twice the effort, moved 3 of 97 barriers by over 0.1 eV. VASP, on the same structures, came within 0.02 eV of 18 r²SCAN barriers of closed-shell defects in hosts with a gap, on average, and 0.11 at worst.", "migration_barrier_eV": {"r2SCAN": 3.09, "HSE06": 2.99}, "r2SCAN_barrier_is_for_travel": "in all three dimensions", "directions": {"about": "These are r²SCAN's as relaxed, and those by extent count from form A. Directions and planes are in the conventional cell, and stand for their equivalents, which together may span more dimensions than one path does. All but the lowest had a lighter search, and so are upper bounds.", "r2SCAN_barriers_by_extent_of_travel_eV": {"in all three dimensions": 3.08}}, "path": {"about": "Structures and energies here are r²SCAN's as relaxed, before the final single points, and energies count from form A. A letter stands for all of a form's copies by symmetry, and a hop may be taken either way. Up to five of the lowest forms are listed, with those on the path. Other atoms than those named may lie well off their sites.", "forms": {"A": {"r2SCAN_energy_eV": 0.0, "is": "V between the sites. Nearest to the guest are 10 C at 1.78 to 2.04 Å."}, "B": {"r2SCAN_energy_eV": 0.74, "is": "V between the sites. Nearest to the guest are 10 C at 1.79 to 2.06 Å."}, "C": {"r2SCAN_energy_eV": 1.41, "is": "V 0.5 Å from a site of C, with a displaced C atom 1.8 Å from it. Nearest to the guest are 7 C at 1.78 to 2.19 Å."}, "D": {"r2SCAN_energy_eV": 1.44, "is": "V between the sites. Nearest to the guest are 1 C at 1.59 Å and 7 C at 1.80 to 2.09 Å."}, "E": {"r2SCAN_energy_eV": 1.61, "is": "V 0.8 Å from a site of C, with a displaced C atom 1.9 Å from it. Nearest to the guest are 7 C at 1.77 to 2.08 Å."}}, "hops": [{"hop": 1, "between": ["A", "B"], "largest_moves": "C by 0.5 Å and C by 0.5 Å", "r2SCAN_energies_along_it_eV": [0.0, 0.44, 0.8, 1.1, 0.74]}, {"hop": 2, "between": ["B", "B"], "largest_moves": "V by 0.9 Å", "r2SCAN_energies_along_it_eV": [0.74, 1.2, 3.08, 1.2, 0.74], "is_the_highest": true, "its_moments_or_occupations_change_on_the_way": true}], "a_sequence_of_hops_that_repeats": [1, 2, 1], "at_the_highest_saddle": "Nearest to the guest are 6 C at 1.83 Å and 2 C at 2.25 Å."}, "r2SCAN_as_relaxed_by_sites_in_the_supercell_eV": {"128": 3.04, "432": 3.08, "128, for the larger cell's form and saddle": 3.04}, "structures": {"about": "The cells are the host's r²SCAN ones. The atoms are those within 4.5 Å of the guest, in Å from it, as r²SCAN relaxed them. The saddle needn't lie beside the lowest form.", "space_group": "Fd-3m (227)", "conventional_cell_ang": [[3.56, 0.0, 0.0], [0.0, 3.56, 0.0], [0.0, 0.0, 3.56]], "supercell_ang": [[0.0, 10.68, 10.68], [10.68, 0.0, 10.68], [10.68, 10.68, 0.0]], "lowest_form": ["V 0.00 0.00 0.00", "C -1.17 1.17 -0.65", "C 0.66 1.17 1.17", "C -1.17 -0.66 1.17", "C 1.05 -1.05 -1.05", "C 0.13 -0.13 -1.89", "C 0.13 -1.89 -0.13", "C 1.89 -0.13 -0.13", "C -0.17 0.17 2.03", "C -0.17 2.03 0.17", "C -2.03 0.17 0.17", "C -0.92 -0.86 -2.63", "C 0.86 0.92 -2.63", "C -0.92 -2.63 -0.86", "C 2.63 -0.86 0.92", "C 0.86 -2.63 0.92", "C 2.63 0.92 -0.86", "C -2.76 -0.80 -0.80", "C 0.80 2.76 -0.80", "C 0.80 -0.80 2.76", "C -1.82 -1.70 -1.70", "C 1.70 1.82 -1.70", "C 1.70 -1.70 1.82", "C -1.89 1.89 -1.70", "C -1.89 -1.70 1.89", "C 1.70 1.89 1.89", "C -1.03 1.03 2.85", "C -2.85 1.03 1.03", "C -1.03 2.85 1.03", "C 1.86 -1.86 -1.86", "C -1.91 1.91 1.91", "C 2.68 -0.86 -2.68", "C 0.86 -2.68 -2.68", "C 2.68 -2.68 -0.86", "C -2.74 0.96 -2.59", "C -0.96 2.74 -2.59", "C -2.74 -2.59 0.96", "C -0.96 -2.59 2.74", "C 2.59 2.74 0.96", "C 2.59 0.96 2.74", "C -1.83 0.06 -3.49", "C -0.06 1.83 -3.49", "C -1.83 -3.49 0.06", "C 3.49 1.83 0.06", "C -0.06 -3.49 1.83", "C 3.49 0.06 1.83", "C -0.05 -3.54 -1.76", "C -0.05 -1.76 -3.54", "C 1.76 0.05 -3.54", "C 1.76 -3.54 0.05", "C 3.54 0.05 -1.76", "C 3.54 -1.76 0.05", "C -3.64 0.08 -1.70", "C -3.64 -1.70 0.08", "C -0.08 3.64 -1.70", "C 1.70 3.64 0.08", "C -0.08 -1.70 3.64", "C 1.70 0.08 3.64", "C -2.78 2.78 -0.80", "C -2.78 -0.80 2.78", "C 0.80 2.78 2.78", "C -3.68 1.89 0.09", "C -3.68 0.09 1.89", "C -1.89 0.09 3.68", "C -0.09 1.89 3.68", "C -1.89 3.68 0.09", "C -0.09 3.68 1.89"], "highest_saddle": ["V 0.00 0.00 0.00", "C 1.62 -0.38 0.76", "C 0.76 0.38 1.62", "C -0.76 1.62 0.38", "C -1.62 0.76 -0.38", "C -0.38 -0.76 -1.62", "C 0.38 -1.62 -0.76", "C -1.30 -1.30 1.30", "C 1.30 1.30 -1.30", "C 2.28 0.44 -0.37", "C -0.44 -2.28 0.37", "C -0.37 -0.44 2.28", "C -2.28 -0.37 0.44", "C 0.44 0.37 -2.28", "C 0.37 2.28 -0.44", "C 2.34 -1.41 1.41", "C 1.41 1.41 2.34", "C -1.41 2.34 1.41", "C 1.41 -2.34 -1.41", "C -2.34 1.41 -1.41", "C -1.41 -1.41 -2.34", "C 3.12 -0.47 -1.31", "C -1.31 0.47 3.12", "C 0.47 -3.12 1.31", "C 1.31 3.12 0.47", "C -3.12 -1.31 -0.47", "C -0.47 1.31 -3.12", "C 2.24 2.25 1.37", "C -2.24 1.37 2.25", "C 1.37 -2.25 2.24", "C 2.25 -1.37 -2.24", "C -2.25 -2.24 -1.37", "C -1.37 2.24 -2.25", "C 0.48 -1.36 3.15", "C 3.15 1.36 0.48", "C -0.48 3.15 -1.36", "C -3.15 0.48 1.36", "C 1.36 -0.48 -3.15", "C -1.36 -3.15 -0.48", "C -2.21 -2.21 2.21", "C 2.21 2.21 -2.21", "C 0.45 2.26 3.15", "C 3.15 -2.26 0.45", "C 2.26 -3.15 -0.45", "C -0.45 3.15 2.26", "C -2.26 -0.45 -3.15", "C -3.15 0.45 -2.26", "C 3.19 -0.46 2.29", "C 2.29 0.46 3.19", "C -3.19 2.29 -0.46", "C -2.29 3.19 0.46", "C 0.46 -3.19 -2.29", "C -0.46 -2.29 -3.19", "C 4.02 -1.35 -0.43", "C 1.35 -4.02 0.43", "C 0.43 4.02 1.35", "C -0.43 1.35 4.02", "C -1.35 0.43 -4.02", "C -4.02 -0.43 -1.35", "C 4.03 0.44 1.36", "C 1.36 -0.44 4.03", "C -1.36 4.04 -0.44", "C -0.44 -4.04 -1.36", "C -4.04 1.36 0.44", "C 0.44 -1.36 -4.04"]}, "warnings_in_any_run_including_those_set_aside": {"cutoff_below_recommended": "The cutoff of 420 eV is below the recommended 500 eV.", "changed_orbitals": "An atom's p, d or f electrons moved to other orbitals or atoms between two SCF runs.", "neb_electronic_states": "The barrier may be based on energies from two different electronic states.", "neb_end_point": "The last end point is at least 0.731 eV higher than another geometry on the same side of the energy maximum, so the barrier from this end point is underestimated.", "lost_moment": "An atom or the cell lost its initial magnetic moment."}, "run_times": ["a first look at one charge, with several r²SCAN relaxations side by side, in our DFT code (129 atoms): 338 s on 16 vCPUs (AMD EPYC).", "a stretch of the search, which is many r²SCAN relaxations and elastic bands, in our DFT code, 2 runs (129 to 433 atoms): 6,012 to 6,529 s each on 16 vCPUs (AMD EPYC).", "r²SCAN single point, in our DFT code, 3 runs (129 atoms): 13 to 21 s each on 16 vCPUs (AMD EPYC).", "r²SCAN single point, at the higher cutoff and on the finer mesh, in our DFT code, 2 runs (433 atoms): 62 to 71 s each on 16 vCPUs (AMD EPYC).", "relaxations in r²SCAN and then in HSE06, in our DFT code (129 atoms): 65 s on 16 vCPUs (AMD EPYC).", "elastic bands in r²SCAN and then in HSE06, with their ends' relaxations, in our DFT code (129 atoms): 288 s on 16 vCPUs (AMD EPYC).", "HSE06 single point, in our DFT code (129 atoms): 39 s on 16 vCPUs (AMD EPYC).", "r²SCAN single points that test a closed shell against spin-polarised states, in our DFT code (433 atoms): 494 s on 16 vCPUs (AMD EPYC).", "r²SCAN and HSE06 single points that test a closed shell against spin-polarised states, in our DFT code, 2 runs (129 atoms): 280 to 326 s each on 16 vCPUs (AMD EPYC)."]}